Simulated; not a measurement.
{"subject": "Segregation of Mo in place of Ru to the Σ3 (112)[1-10] symmetric tilt boundary of RuAl (CsCl type)", "series": ["Guests in place of Ru at the Σ3 (112)[1-10] symmetric tilt boundary of RuAl (CsCl type), in which the guest changes", "Mo in place of Ru at the grain boundaries of RuAl (CsCl type), in which the boundary changes"], "method": "Plane-wave PAW r²SCAN, at a cutoff of 450 eV, with no spin–orbit coupling, zero-point energy or entropy. The periodic cell has 176 sites and one guest for every 0.87 nm² of the boundary, 9.9 Å from its images. Its size is fixed, and its second boundary, whose atoms are held, is 13.5 Å away. The learned potential PET-MAD proposed forms at the boundary from 30 starts. r²SCAN relaxed 3 of those forms, mostly the likeliest to be lowest. The perfect crystal, in a cell of 128 sites, was searched likewise. Throughout, the perfect crystal included, the guest replaces one Ru atom. It may prefer another sort of site, which isn't compared here. A guest beside a vacancy wasn't tried, and a large one may lie lower there. Relaxations ran to 0.015 eV/Å, looser than the program's default, on 4 k-points with a Gaussian smearing of 0.25 eV. Each energy is a single point on 24 k-points, at a smearing of 0.15 eV, with a search for lower electronic states, extrapolated to no smearing. In those the program solves a few k-points and interpolates to the rest, which isn't its default, and the search's trials take a coarser mesh. The other cells' meshes are about as dense. The other methods are such single points on r²SCAN's lowest structures, scaled to their own volume of RuAl: PBEsol (360 eV, lengths × 0.9975) and RPBE (360 eV, lengths × 1.0131). Neighbours are an element's atoms up to 1.25 times as far as its nearest. A segregation energy is a form's energy less that of the guest's lowest form in the perfect crystal, so a negative one means that the boundary binds it. Whether the guest would dissolve or precipitate isn't tested.", "known_errors": "In our tests on 6 cases in conducting compounds, twice the area moved the lowest segregation energy by 0.03 eV on average (3% of the mean size, and at most 0.05 eV), and the change in the work of separation by 0.02 eV on average (2% of the mean size, and at most 0.03 eV). Harder searches on other potentials found a form over 0.05 eV lower, in the bulk or at the boundary, in 1 of 20 random cases, and on the faces in 1 of 20. The wider cells were of NiAl, RuAl and TiN, the searches were in those, ZrN and TaN, and neither had a silicide or an antisite.", "lab_check": "Too few measurements could be compared to pass or fail our segregation energies in conducting compounds. Against the only one, a loosely measured free energy in NiAl, r²SCAN bound the guest too strongly, by 438% of the measured size.", "clean_boundary": {"method": "r²SCAN", "crystal": "CsCl type", "sigma": 3, "disorientation_deg": 60.0, "energy_J_m2": 0.633, "excess_volume_A": 0.14, "work_of_separation_J_m2": 4.86, "roomiest_hole_radius_A": 1.87, "roomiest_hole_radius_in_the_bulk_A": 1.67, "repeat_in_coincidence_cells": 1, "found_by": "A search of 1,492 trials on interatomic potentials, ranked by the learned PET-MAD, varied the grains' slide, the boundary's number of atoms and its repeat, at the crystal's composition. r²SCAN relaxed the lowest candidates, and this is the lowest of those that ended soundly, or the simplest that ties with it."}, "doubts": ["Some of these results are doubtful; see the notes after them."], "in_the_perfect_crystal": [{"form": "in place of Ru", "r²SCAN": {"site_without_the_guest": {"neighbours": "8 Al at a mean 2.58 Å and 6 Ru at a mean 2.98 Å", "Voronoi_volume_A3": 13.3}, "guest_to_neighbours_A": {"Ru": [2.6, 2.7, 2.88, 2.9, 3.03, 3.09], "Al": [2.66, 2.66, 2.72, 2.72, 2.74, 2.75, 2.79, 2.8]}, "guest_Voronoi_volume_A3": 14.2, "largest_move_of_the_host_A": 0.23, "guest_Bader_charge_e": -0.12}}], "at_the_boundary": [{"form": "in place of Ru, 1.3 Å from the plane", "such_places_per_nm2": 9.18, "r²SCAN": {"site_without_the_guest": {"neighbours": "6 Ru at a mean 2.89 Å and 7 Al at a mean 2.62 Å", "Voronoi_volume_A3": 13.6}, "guest_to_neighbours_A": {"Ru": [2.35, 2.71, 2.71], "Al": [2.61, 2.76, 2.76, 2.77, 2.78, 2.78, 2.89]}, "guest_Voronoi_volume_A3": 14.4, "largest_move_of_the_host_A": 0.24, "guest_Bader_charge_e": -0.06, "segregation_energy_eV": -0.69}}, {"form": "in place of Ru, 2.5 Å from the plane (the tightest site)", "such_places_per_nm2": 9.18, "r²SCAN": {"site_without_the_guest": {"neighbours": "8 Al at a mean 2.58 Å and 6 Ru at a mean 3.01 Å", "Voronoi_volume_A3": 13.3}, "guest_to_neighbours_A": {"Ru": [2.54, 2.55, 2.94, 3.07], "Al": [2.61, 2.62, 2.7, 2.7, 2.74, 2.75, 2.79, 2.87]}, "guest_Voronoi_volume_A3": 14.2, "largest_move_of_the_host_A": 0.27, "guest_Bader_charge_e": -0.28, "segregation_energy_eV": -0.1}}, {"form": "in place of Ru, on the plane (the roomiest site)", "such_places_per_nm2": 4.59, "r²SCAN": {"site_without_the_guest": {"neighbours": "8 Al at a mean 2.64 Å and 6 Ru at a mean 2.98 Å", "Voronoi_volume_A3": 14.0}, "guest_to_neighbours_A": {"Ru": [2.63, 2.64, 2.96, 2.96, 3.02, 3.16], "Al": [2.64, 2.65, 2.73, 2.77, 2.8, 2.8, 2.84, 2.84]}, "guest_Voronoi_volume_A3": 14.6, "largest_move_of_the_host_A": 0.2, "guest_Bader_charge_e": -0.32, "segregation_energy_eV": 0.0}}], "lowest_form": {"segregation_energy_eV": {"r²SCAN": -0.69, "PBEsol": -0.69, "RPBE": -0.63}, "agreement": "The methods agree on the sign. In r²SCAN, PBEsol and RPBE the boundary binds the guest. They span 0.06 eV, or 9% of the largest."}, "cohesion": {"method": "The cell is parted at the weakest cut that was found for the clean boundary (others may be as weak) by 13 Å of vacuum, with a dipole correction, and relaxed. The change in the work of separation is the guest's energy on the faces less that in its lowest form at the boundary (Rice and Wang's measure), so a positive one strengthens it and a negative one embrittles it. This is ideal brittle parting, with no plasticity, and it matters only as far as the guest gathers there. r²SCAN relaxed 3 of the potential's forms on the faces.", "lab_check": "Too few measurements could be compared to pass or fail our changes to cohesion in conducting compounds. r²SCAN had the right sign for 0 of 2 guests that mechanical tests find to strengthen NiAl's boundaries, or for 2 of 2 with the guest left where the cut finds it. No other compound was checked.", "doubts": ["Some of these results are doubtful; see the notes after them."], "with_the_guest_in_its_lowest_form_on_or_just_under_either_face": {"form": "1.0 Å beyond the outermost plane of a face that ends in Al and Ru, with one Ru site left empty on the other face", "r²SCAN": {"site_without_the_guest": {"neighbours": "5 Al at a mean 2.57 Å and 3 Ru at a mean 2.85 Å"}, "guest_to_neighbours_A": {"Ru": [2.34, 2.34, 2.35], "Al": [2.72, 3.06, 3.06]}, "largest_move_of_the_host_A": 0.33, "guest_Bader_charge_e": 0.27, "change_in_work_function_eV": -0.28, "segregation_energy_eV": -1.4}, "change_in_work_of_separation_eV_per_guest": {"r²SCAN": -0.71, "PBEsol": -0.9, "RPBE": -0.71}, "at_this_coverage": {"r²SCAN": {"J_m2": -0.13, "percent_of_the_clean_work": -2.7}}, "agreement": "The methods agree on the sign. In r²SCAN, PBEsol and RPBE it lowers the work of separation of the boundary. They span 0.19 eV, or 21% of the largest."}, "with_the_guest_left_where_that_cut_finds_it": "the same form", "notes_on_the_results": {"doubts": ["In r²SCAN, on the faces, the cell without the guest is magnetic, which may be an artefact."]}}, "structure": {"about": "The lowest form at the boundary, relaxed in r²SCAN, in Å, from the guest outwards. The boundary is normal to z.", "cell": [[8.437, 5.167, 0.0], [-8.437, 5.167, 0.0], [0.0, 0.0, 27.069]], "atoms": "Mo 0.00 0.00 0.00; Ru 0.00 -0.31 2.33; Al 0.00 2.60 -0.28; Ru -2.09 1.38 1.03; Ru 2.10 1.38 1.03; Al -2.20 0.73 -1.50; Al 2.21 0.73 -1.49; Al 0.00 -2.76 -0.26; Al -2.22 -1.24 1.13; Al 2.22 -1.24 1.13; Al 0.00 -1.08 -2.68; Ru 0.00 1.50 -2.57; Ru -2.07 -1.84 -1.34; Ru 2.08 -1.84 -1.34; Al 0.00 2.28 2.44; Al 0.00 -2.90 2.46; Ru -2.13 3.30 -1.38; Ru 2.13 3.30 -1.38; Al -2.13 0.63 3.59; Al 2.13 0.63 3.59; Ru -4.23 -0.15 -0.18; Ru 4.24 -0.15 -0.18; Ru -2.10 -0.19 -3.85; Ru 2.11 -0.19 -3.85; Ru -2.11 -3.76 1.08; Ru 2.12 -3.76 1.08; Ru 0.00 -3.64 -2.65; Ru -2.10 -1.95 3.55; Ru 2.11 -1.95 3.55; Ru -4.24 -0.24 2.36; Ru 4.24 -0.24 2.36; Al -4.23 2.41 -0.29; Al 4.24 2.41 -0.29; Al 0.00 4.11 -2.65; Al -2.10 2.40 -3.84; Al 2.11 2.40 -3.84; Al 0.00 -1.17 4.86; Ru 0.00 1.43 4.81; Ru 0.00 5.06 -0.17; Al -4.20 -1.05 -2.66; Al 4.21 -1.05 -2.66; Al 0.00 0.66 -5.07; Al -2.09 -2.75 -3.84; Al 2.09 -2.75 -3.84; Ru -2.10 3.21 3.53; Ru 2.11 3.21 3.53; Ru -4.25 1.55 -2.68; Ru 4.25 1.55 -2.68; Al -4.21 2.32 2.46; Al 4.22 2.32 2.46; Ru 0.00 4.89 2.36; Ru 0.00 -1.93 -5.10; Ru 0.00 3.23 -5.08; Ru 0.00 -3.73 4.84; Al 0.01 4.01 4.84; Ru -2.10 -0.26 6.02; Ru 2.11 -0.26 6.02; Al -4.21 -1.15 4.83; Al -6.32 -1.18 1.08; Al 4.22 -1.15 4.83; Al 6.32 -1.18 1.08; Al -6.33 0.72 -1.44; Al 6.34 0.72 -1.45; Ru -4.22 1.44 4.83; Ru 4.22 1.44 4.83; Al -4.21 0.64 -5.09; Al 4.22 0.64 -5.09; Al -2.11 -1.05 -6.28; Al 2.12 -1.05 -6.28; Al -2.10 2.33 6.00; Al 2.11 2.33 6.00; Ru -2.11 1.53 -6.28; Al 0.00 -4.52 -5.08; Ru 2.11 1.53 -6.28; Ru -4.21 -1.94 -5.08; Ru 4.22 -1.94 -5.08; Al -2.11 -2.84 6.02; Al 2.11 -2.84 6.02; Al 0.00 0.58 7.26; Al -6.33 0.63 3.60; Al 6.34 0.63 3.60; Ru -6.33 -0.19 -3.85; Ru 6.33 -0.19 -3.85; Ru 0.00 -0.22 -7.52; Ru 0.00 -2.00 7.27; Ru -2.11 -3.64 -6.28; Ru 2.11 -3.64 -6.28; Al 0.00 2.36 -7.53; Ru 0.00 3.16 7.26; Al 0.00 -2.81 -7.53; Al -4.21 0.58 7.26; Al 4.22 0.58 7.26; Al 0.00 -4.59 7.26; Ru -4.22 -0.22 -7.52; Ru -4.22 -2.00 7.26; Ru 4.22 -0.22 -7.52; Ru 4.22 -2.00 7.26; Ru -6.32 -0.26 6.02; Ru 6.33 -0.26 6.02; Al -2.11 -1.10 8.45; Al 2.11 -1.10 8.45; Ru -2.11 1.48 8.45; Ru 2.11 1.48 8.45; Al -4.21 2.36 -7.53; Al 4.22 2.36 -7.53; Al -6.32 -1.05 -6.28; Al -2.11 0.66 -8.70; Al 2.11 0.66 -8.70; Al 6.33 -1.05 -6.28; Ru 0.00 4.95 -7.52; Ru -2.11 -1.93 -8.71; Ru 2.11 -1.93 -8.71; Ru -2.11 -3.69 8.46; Ru 2.11 -3.69 8.46; Ru -2.11 3.23 -8.71; Ru 2.11 3.23 -8.71; Ru 0.00 -0.26 9.69; Al 0.00 2.32 9.70; Al 0.00 -1.12 -9.93; Ru 0.00 1.45 -9.99; Al 0.00 -2.85 9.71; Ru -4.22 -0.26 9.69; Ru 4.22 -0.26 9.69; Al -6.33 -1.10 8.45; Al 6.33 -1.10 8.45; Ru 0.00 -3.71 -9.99; Al 0.00 4.04 -9.93; Al -6.33 0.65 -8.70; Al 6.33 0.66 -8.70; Al -4.22 2.32 9.70; Al 4.22 2.31 9.70; Al -4.22 -1.13 -9.93; Al 4.22 -1.13 -9.93; Ru 0.00 4.91 9.69; Ru -4.22 1.45 -9.99; Ru 4.22 1.45 -9.99; Al -2.11 0.63 10.88; Al 2.11 0.63 10.88; Ru -2.11 -1.96 10.88; Ru 2.11 -1.96 10.88; Ru -2.11 -0.27 -11.19; Ru 2.11 -0.27 -11.19; Al -2.11 2.34 -11.08; Al 2.11 2.34 -11.08; Ru -2.11 3.20 10.88; Ru 2.11 3.20 10.89; Al -2.11 -2.83 -11.08; Al 2.11 -2.83 -11.08; Al 0.00 -1.14 12.11; Ru 0.00 1.43 12.17; Al 0.00 0.72 -12.45; Ru 0.00 -1.88 -12.45; Al -6.33 0.63 10.88; Al 6.33 0.63 10.88; Ru 0.00 -3.73 12.17; Al 0.00 4.02 12.11; Ru -6.32 -0.27 -11.19; Ru 6.33 -0.27 -11.19; Al -4.22 -1.14 12.11; Ru 0.00 3.28 -12.45; Al 4.22 -1.14 12.11; Ru -4.22 1.43 12.17; Ru 4.22 1.43 12.17; Al -4.21 0.72 -12.45; Al 4.22 0.72 -12.45; Al 0.00 -4.45 -12.45; Ru -4.21 -1.88 -12.45; Ru 4.22 -1.88 -12.45; Ru -2.11 -0.27 13.37; Ru 2.11 -0.27 13.37; Al -2.11 2.34 13.26; Al 2.11 2.34 13.26; Al -2.11 -2.83 13.26; Al 2.11 -2.83 13.26; Ru -6.32 -0.27 13.37; Ru 6.33 -0.27 13.37"}, "notes_on_the_results": {"doubts": ["In r²SCAN, at the boundary, the cell without the guest is magnetic, which may be an artefact."]}, "run_times": ["relaxations with the learned potential PET-MAD, which propose the guest's sites, 3 runs (128 to 176 atoms): 35 to 210 s each on 16 vCPUs (AMD EPYC, Intel Xeon).", "r²SCAN relaxation, 7 runs (128 to 176 atoms): 93 to 453 s each on 8 vCPUs (AMD EPYC, Intel Xeon).", "r²SCAN single point, with a search for lower electronic states, in the DFT code (128 atoms): 162 s on 16 vCPUs (AMD EPYC).", "r²SCAN single point, with a search for lower electronic states, in the DFT code (128 atoms): 38 s on one H100.", "PBEsol stresses of the perfect crystal, for its lattice, in the DFT code (2 atoms): 5 s on 16 vCPUs (AMD EPYC).", "PBEsol single point, with a search for lower electronic states, in the DFT code, 6 runs (128 to 176 atoms): 17 to 41 s each on one H200.", "RPBE stresses of the perfect crystal, for its lattice, in the DFT code (2 atoms): 5 s on 16 vCPUs (AMD EPYC).", "RPBE single point, with a search for lower electronic states, in the DFT code, 4 runs (128 to 176 atoms): 21 to 48 s each on one H200.", "RPBE single point, with a search for lower electronic states, in the DFT code, 2 runs (128 to 176 atoms): 21 to 40 s each on one H100.", "r²SCAN single point, with a search for lower electronic states, in the DFT code, 6 runs (176 atoms): 67 to 101 s each on one H200.", "r²SCAN relaxation, 4 runs (176 atoms): 25 to 98 s each on one H200.", "r²SCAN relaxation (176 atoms): 41 s on one H100."]}